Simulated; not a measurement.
{"formula": "BaSrCuGe2Si", "space_group": "Fmmm", "property": "orbital make-up of the electronic states", "method": {"name": "r²SCAN, with Löwdin's projections of the states", "program": "our DFT code", "known_error": "In our tests on 61 crystals, our DFT code and VASP agreed within 0.05 eV on a centre and 1 point on a share nine times in ten, but another choice of orbitals often changes a share by 10 to 60% of itself, and typically moves a centre by 0.1 eV, or by 0.3 for an early metal's d and 0.7 for a metal's p."}, "notes": ["Our DFT code projects the states on free atoms' orbitals, made orthogonal by Löwdin's method, and our own script averages over energy, so counts and shares are approximate.", "A shell's centre is the mean energy of the middle 80% of its filled states, over all its element's atoms, and its marks are the means around their 10% and 90% points. Its count includes its share of the bonds, so a formally empty shell has one too.", "Energies are from the Fermi level, and states are counted down to −12 eV, or −17 for Ba 5p, Ge 4s, Ge 4p and Si 3p. A shell may have gaps between its marks, so its centre is a mean and needn't be a level. Weight in a distant band can pull a mark far out, and the centre too.", "Densities of states are of both spins, and are converged to about 5%, except beside narrow peaks and in dips. Those at the Fermi level are averaged over about 0.1 eV, so beside a steep edge they take in its tail.", "The rest of the states lies in shells that aren't named, such as most elements' outer s, or in no orbital, as between the atoms. Most metals' empty p shells aren't projected on, so their neighbours' counts and shares take in part of that weight.", "The empty d shells of Ba and Sr are projected on for the shares, and not for the counts.", "The d shells of Ba and Sr are wide enough to take in part of the neighbours' states, so their weight at the Fermi level can be too high.", "These states are calculated without spin–orbit coupling, which would split Ba 5p."], "structure": {"cell": {"a": 8.463, "b": 9.701, "c": 14.552}, "sites": [["Ba", "8h", 0, 0.2463, 0], ["Sr", "8f", 0.25, 0.25, 0.25], ["Cu", "8i", 0, 0, 0.3286], ["Ge", "16n", 0.2477, 0, 0.4121], ["Si", "8i", 0, 0, 0.171]], "relaxed_in": "r²SCAN", "starting_structure": "a calculated one from the Open Quantum Materials Database"}, "values": {"filled_shells": {"Ba 5p": {"electrons_per_atom": 6.0, "centre_eV": -13.47, "lower_mark_eV": -13.7, "upper_mark_eV": -12.4}, "Cu 3d": {"electrons_per_atom": 9.8, "centre_eV": -3.17, "lower_mark_eV": -3.7, "upper_mark_eV": -2.3}, "Ge 4s": {"electrons_per_atom": 1.5, "centre_eV": -8.5, "lower_mark_eV": -10.4, "upper_mark_eV": -4.1}, "Ge 4p": {"electrons_per_atom": 3.5, "centre_eV": -2.45, "lower_mark_eV": -6.6, "upper_mark_eV": -0.6}, "Si 3p": {"electrons_per_atom": 3.4, "centre_eV": -2.62, "lower_mark_eV": -6.8, "upper_mark_eV": -0.6}}, "states_at_the_fermi_level_per_eV_per_atom": 0.16, "mean_states_per_eV_per_atom_in_ranges_from_the_fermi_level": {"−1.5 to 0 eV": 0.49, "−0.3 to 0 eV": 0.31, "0 to 0.3 eV": 0.15, "0 to 1.5 eV": 0.32}, "shares_at_the_fermi_level_percent": {"Ge 4p": 35, "Sr 4d": 21, "Ba 5d": 17, "Si 3p": 15, "Cu 3d": 5, "Ge 4s": 1, "the rest": 7}, "states_at_the_fermi_level_per_eV_per_atom_of_its_element": {"Ba 5d": 0.17, "Sr 4d": 0.2, "Cu 3d": 0.044, "Ge 4s": 0.004, "Ge 4p": 0.17, "Si 3p": 0.14}}, "ground_state": {"method": "r²SCAN", "program": "our DFT code", "energy_above_hull_meV_per_atom": 6, "magnetic_order": "none"}, "notes_on_the_results": {"notes": ["Within 1.5 eV of the Fermi level the density of states, per eV and atom and averaged over about 0.1 eV, is highest (1.05) at the lower end of that range. Within 1.5 eV of the Fermi level it is lowest (0.14) at +0.10 eV."]}, "run_times": {"this_property": ["Our DFT code, r²SCAN single point with density of states, 2 runs (12 atoms, 6×6×6 k-mesh, 11×11×11 k-mesh for the density of states): 41 s each on 16 vCPUs (AMD EPYC).", "Of these, the runs added for the analysis of the shells (methods run: r²SCAN) used 11 vCPU-minutes.", "Of these, the runs added for the analysis of the Fermi level (methods run: r²SCAN) used 11 vCPU-minutes.", "A calculation may also rest on runs that weren't added for it."]}}